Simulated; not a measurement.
{"material": "amorphous SiO₂/largely crystalline HfO₂ with an oxide layer of 75% Al and 25% Ho", "family": "dipole layers between amorphous silica and largely crystalline hafnia", "design": {"dopant": "Al", "codopant": "Ho", "share": 25}, "added_cations_1e14_per_cm2": {"Al": 5.44, "Ho": 1.81}, "method": "Learned potentials made this structure. NEP89 quenched the two films, and PET-MAD relaxed them, and then, with every mass set to 25 u, melted the middle of the stack at 5000 K, held it at 3200 K for 4.5 ps, cooled it to 1400 K in 9 ps and then to 100 K, and relaxed it. r²SCAN in our DFT code at 500 eV (PAW, Γ point, dipole correction) then relaxed it for up to 12 steps, towards 0.12 eV/Å. Atoms tagged 0 stayed where the potentials put them, and those tagged 2 moved as one body. The undoped stacks' and crystalline oxides' values were calculated beforehand in our DFT code, with the same PAW files. A threshold shift is the vacuum step of a blank, which is the same stack with a layer of HfO₂, less this stack's. The learned potential is poor for open 4f shells, so it melted Y in place of Ho, and only the DFT relaxation tells the two apart. There Ho is trivalent, with its 4f electrons held in the core, so their levels are left out of the gap.", "check_against_measurements": "This method missed its check: for six elements, differences between mean shifts were 0.32 V off, where 0.25 was allowed and predicting no change gives 0.44. That supports a large change's direction, and not its size. The other quantities are unchecked. Measured with Al alone, in other stacks: +40 mV for each 10¹⁴/cm² (Suarez-Segovia et al., IEEE Electron Device Letters), and +0.12 V for 0.56 nm of its oxide (Zheng et al., IEEE Transactions on Electron Devices, 2022). No measured shift was compared for Ho.", "limits": "There is no silicon channel, gate metal or fixed charge, and the layer was put at the interface by hand. The potentials have no explicit long-range electrostatics. PET-MAD's energies favour large dipoles more than r²SCAN's do, so it probably exaggerates differences between layers. The slab's free faces can set its gap. The melt's height is fixed by an assumed volume for each oxide, which the added thickness mostly repeats.", "note": "This is one small glass. Its step scatters from glass to glass by 0.6 to 1.2 V, depending on the layer, so only the mean of many is a prediction. A state's shares are as our DFT code divides it among the atoms, and another division would give other shares.", "caution": "Some of these results are doubtful; see the notes after them.", "zero_of_the_shifts": "The blank only adds HfO₂ to HfO₂, which should shift nothing, yet its vacuum step lies 0.26 ± 0.05 V from that of the stack with no layer, for an unknown cause. So the zero of these shifts is unsure by about that much, and those from the blank were mostly more negative than the measured ones.", "threshold_shift_of_all_cells_V": {"mean": 0.084, "standard_error": 0.072, "cells": 127, "mean_from_the_stack_with_no_layer": 0.348}, "r2SCAN": {"vacuum_step_hafnia_less_silica_eV": -1.4, "slab_gap_eV": 3.596, "highest_filled_state_shares": {"O": 0.95, "Si": 0.02, "Hf": 0.0, "Ho": 0.02, "Al": 0.01}, "lowest_empty_state_shares": {"O": 0.4, "Si": 0.0, "Hf": 0.6, "Ho": 0.0, "Al": 0.0}, "threshold_shift_V": -0.441, "largest_force_left_eV_per_angstrom": 0.105, "dopants": {"Al": {"effective_coordination_number": 3.72, "oxygen_bond_angstrom": 1.749, "share_of_its_oxygens_on_Si": 0.42, "share_of_its_oxygens_on_Hf": 0.42}, "Ho": {"effective_coordination_number": 4.31, "oxygen_bond_angstrom": 2.226, "share_of_its_oxygens_on_Si": 0.33, "share_of_its_oxygens_on_Hf": 0.56}}, "Si_O_Si_bridges": 41, "oxygens_on_one_Si": 13, "O_O_bonds": 0}, "structure_from_the_learned_potentials": {"cell_angstrom": [10.5, 10.5, 29.0], "elements": "O Si O Si O O Si Si O Si O Si O O O O Si O O O O Si Si O O O Si O O O O O Si O O O O Si O O O O Si O O Si Si Si O O O Si O O Si O O O O O O Si Si O O O O O Si Si Si Si O Hf O O Hf O O O Hf Hf O O O Hf O Hf O Hf O O Hf O O O O Hf O O O O O Hf Hf O O Hf Hf O O Hf Hf O Hf O O Hf O O O O O O O O Hf O Hf O Hf O O O O O O Hf O O O Hf Hf Hf O O Ho O Al Al O O O O O O Ho O O Al Al Al O Al", "tags": "00111000011111000101011110011001010101110110101111110011011000000000001111222222211212111121222212111111212122222222212111122221112212121111211111111111111111111111", "positions_angstrom": [[10.264, 2.8, 5.579], [2.263, 7.018, 7.124], [2.378, 4.891, 13.012], [8.495, 1.098, 13.471], [3.405, 8.885, 10.627], [3.798, 2.827, 8.369], [10.419, 5.594, 7.619], [8.931, 3.667, 6.088], [3.517, 6.931, 6.121], [5.496, 9.954, 15.39], [5.832, 2.027, 9.859], [4.289, 2.601, 9.889], [7.606, 5.134, 12.566], [3.796, 0.89, 10.152], [2.628, 7.058, 8.704], [5.298, 7.05, 7.944], [6.586, 6.3, 8.537], [9.722, 1.134, 12.39], [7.691, 7.498, 8.602], [8.834, 6.583, 10.758], [1.378, 5.684, 6.94], [10.367, 2.411, 11.658], [2.858, 10.326, 11.118], [9.618, 2.44, 10.173], [1.24, 10.392, 10.982], [4.754, 1.205, 6.427], [3.985, 2.627, 6.764], [5.946, 10.03, 11.082], [1.505, 2.312, 11.889], [5.816, 10.239, 8.398], [1.142, 0.468, 6.21], [3.109, 0.304, 12.627], [9.658, 3.0, 8.649], [1.424, 1.502, 14.41], [2.437, 2.69, 6.216], [3.586, 2.635, 13.72], [10.167, 6.987, 8.396], [7.348, 6.29, 11.426], [4.97, 5.401, 12.74], [0.675, 2.91, 16.582], [7.506, 3.908, 5.302], [1.078, 7.888, 10.539], [5.565, 0.404, 9.871], [3.308, 9.922, 7.52], [9.928, 3.787, 12.416], [5.055, 7.336, 6.357], [0.506, 9.329, 10.007], [9.052, 7.516, 9.466], [6.465, 5.79, 10.093], [5.896, 3.958, 15.006], [9.423, 9.055, 9.895], [3.602, 5.02, 12.01], [1.452, 8.335, 6.616], [1.031, 9.946, 8.616], [2.624, 7.473, 10.25], [3.877, 3.699, 10.943], [5.306, 8.948, 6.134], [3.256, 6.251, 11.0], [5.331, 9.21, 13.962], [5.923, 6.235, 5.492], [10.247, 4.506, 8.802], [1.723, 9.815, 7.194], [6.281, 4.722, 6.063], [6.855, 5.044, 7.552], [4.933, 3.802, 6.135], [8.547, 2.899, 7.471], [9.44, 5.187, 6.398], [0.447, 2.175, 8.064], [0.943, 2.064, 6.495], [4.836, 10.209, 7.092], [2.412, 1.696, 13.152], [8.562, 4.028, 13.283], [5.769, 8.017, 17.925], [0.246, 0.958, 15.944], [0.545, 6.338, 23.635], [0.54, 8.779, 23.696], [9.294, 2.392, 23.274], [2.291, 6.387, 21.676], [4.04, 6.336, 23.633], [2.292, 1.139, 21.692], [2.291, 7.633, 23.265], [4.164, 4.06, 18.072], [9.125, 1.008, 14.968], [9.291, 9.112, 21.883], [7.479, 7.767, 19.687], [5.794, 2.391, 23.274], [4.013, 0.045, 20.1], [5.726, 1.483, 19.611], [9.296, 5.597, 17.595], [2.287, 6.547, 19.512], [5.788, 6.391, 21.675], [3.621, 3.362, 16.311], [0.544, 4.974, 22.158], [2.292, 3.857, 21.877], [7.543, 8.78, 23.698], [0.542, 3.536, 23.693], [7.518, 2.408, 20.209], [9.292, 7.635, 23.266], [4.463, 6.545, 15.353], [4.096, 5.244, 20.021], [7.76, 10.482, 19.801], [9.779, 0.438, 17.81], [3.845, 2.5, 19.368], [9.258, 6.764, 19.456], [4.042, 10.226, 22.174], [0.507, 10.493, 20.04], [9.295, 6.387, 21.679], [0.311, 4.095, 18.138], [7.543, 10.227, 22.176], [5.794, 3.862, 21.879], [7.543, 1.094, 23.651], [2.292, 2.389, 23.274], [0.542, 10.226, 22.175], [9.296, 3.857, 21.875], [7.545, 4.974, 22.156], [0.545, 1.092, 23.651], [4.04, 8.778, 23.694], [9.314, 1.419, 19.572], [4.043, 1.092, 23.65], [5.705, 0.08, 18.242], [6.026, 3.108, 18.314], [5.469, 5.62, 17.835], [2.261, 4.975, 18.19], [5.793, 9.116, 21.887], [7.546, 3.536, 23.689], [5.793, 1.143, 21.692], [5.791, 7.634, 23.265], [9.245, 8.3, 17.979], [7.435, 9.296, 18.101], [0.705, 2.559, 19.451], [4.042, 4.973, 22.158], [2.291, 9.112, 21.883], [7.524, 5.236, 19.911], [9.293, 1.138, 21.693], [0.568, 7.747, 19.656], [7.54, 6.339, 23.629], [7.068, 6.379, 15.589], [2.251, 1.297, 19.666], [0.356, 5.276, 19.933], [1.34, 6.056, 15.686], [4.041, 3.535, 23.69], [0.576, 9.258, 18.197], [4.014, 9.34, 18.323], [5.717, 6.666, 19.602], [0.866, 9.498, 16.147], [6.805, 7.602, 12.132], [2.464, 7.789, 15.612], [4.194, 9.299, 16.267], [8.56, 5.594, 15.986], [5.584, 5.498, 14.347], [7.808, 2.591, 13.362], [9.094, 4.59, 14.724], [8.991, 3.118, 18.343], [5.335, 1.049, 15.374], [2.361, 7.931, 17.857], [2.32, 0.075, 18.114], [1.867, 4.156, 14.954], [4.006, 7.799, 19.752], [7.618, 10.341, 13.168], [7.505, 3.709, 19.04], [5.676, 6.868, 16.561], [4.778, 2.646, 15.067], [6.891, 9.496, 16.168], [6.428, 9.239, 12.6]]}, "structure_after_r2SCAN": {"cell_angstrom": [10.5, 10.5, 29.0], "elements": "O Si O Si O O Si Si O Si O Si O O O O Si O O O O Si Si O O O Si O O O O O Si O O O O Si O O O O Si O O Si Si Si O O O Si O O Si O O O O O O Si Si O O O O O Si Si Si Si O Hf O O Hf O O O Hf Hf O O O Hf O Hf O Hf O O Hf O O O O Hf O O O O O Hf Hf O O Hf Hf O O Hf Hf O Hf O O Hf O O O O O O O O Hf O Hf O Hf O O O O O O Hf O O O Hf Hf Hf O O Ho O Al Al O O O O O O Ho O O Al Al Al O Al", "tags": "00111000011111000101011110011001010101110110101111110011011000000000001111222222211212111121222212111111212122222222212111122221112212121111211111111111111111111111", "positions_angstrom": [[10.264, 2.8, 5.579], [2.263, 7.018, 7.124], [2.189, 4.859, 12.976], [8.296, 0.958, 13.365], [3.37, 8.819, 10.642], [3.798, 2.827, 8.369], [10.419, 5.594, 7.619], [8.931, 3.667, 6.088], [3.517, 6.931, 6.121], [5.086, 9.782, 15.279], [5.766, 1.988, 9.929], [4.218, 2.546, 9.894], [7.531, 4.974, 12.405], [3.732, 0.828, 10.104], [2.628, 7.058, 8.704], [5.298, 7.05, 7.944], [6.586, 6.3, 8.537], [9.527, 0.983, 12.28], [7.691, 7.498, 8.602], [8.8, 6.572, 10.757], [1.378, 5.684, 6.94], [10.22, 2.301, 11.666], [2.824, 10.267, 11.096], [9.543, 2.453, 10.167], [1.208, 10.335, 10.989], [4.754, 1.205, 6.427], [3.985, 2.627, 6.764], [5.852, 9.941, 11.061], [1.343, 2.211, 11.889], [5.816, 10.239, 8.398], [1.142, 0.468, 6.21], [3.072, 0.267, 12.589], [9.658, 3.0, 8.649], [1.245, 1.257, 14.358], [2.437, 2.69, 6.216], [3.325, 2.601, 13.68], [10.167, 6.987, 8.396], [7.31, 6.22, 11.391], [4.828, 5.25, 12.71], [0.35, 2.737, 16.486], [7.506, 3.908, 5.302], [1.034, 7.85, 10.524], [5.515, 0.364, 9.877], [3.308, 9.922, 7.52], [9.81, 3.595, 12.576], [5.055, 7.336, 6.357], [0.485, 9.3, 9.987], [9.046, 7.502, 9.466], [6.431, 5.755, 10.06], [5.609, 3.788, 15.008], [9.403, 9.046, 9.88], [3.436, 4.925, 11.996], [1.452, 8.335, 6.616], [1.031, 9.946, 8.616], [2.578, 7.422, 10.253], [3.706, 3.602, 10.94], [5.306, 8.948, 6.134], [3.164, 6.177, 10.99], [5.051, 9.076, 13.829], [5.923, 6.235, 5.492], [10.247, 4.506, 8.802], [1.723, 9.815, 7.194], [6.281, 4.722, 6.063], [6.855, 5.044, 7.552], [4.933, 3.802, 6.135], [8.547, 2.899, 7.471], [9.44, 5.187, 6.398], [0.447, 2.175, 8.064], [0.943, 2.064, 6.495], [4.836, 10.209, 7.092], [2.239, 1.568, 13.129], [8.328, 3.853, 13.239], [5.282, 7.864, 17.834], [0.004, 0.783, 15.868], [0.043, 6.141, 23.495], [0.038, 8.583, 23.557], [8.793, 2.195, 23.134], [1.789, 6.19, 21.536], [3.538, 6.14, 23.493], [1.79, 0.942, 21.552], [1.789, 7.436, 23.125], [3.687, 3.905, 17.99], [8.926, 0.979, 14.856], [8.789, 8.915, 21.743], [6.996, 7.576, 19.577], [5.292, 2.195, 23.134], [3.492, -0.15, 19.954], [5.225, 1.317, 19.482], [8.8, 5.422, 17.5], [1.804, 6.372, 19.385], [5.286, 6.194, 21.536], [3.221, 3.232, 16.208], [0.042, 4.777, 22.018], [1.79, 3.66, 21.737], [7.041, 8.583, 23.558], [0.04, 3.339, 23.553], [7.033, 2.214, 20.065], [8.79, 7.438, 23.127], [3.99, 6.346, 15.27], [3.615, 5.062, 19.901], [7.301, 10.291, 19.672], [9.365, 0.264, 17.666], [3.344, 2.314, 19.24], [8.775, 6.57, 19.341], [3.54, 10.029, 22.034], [0.034, 10.293, 19.902], [8.793, 6.19, 21.54], [-0.16, 3.912, 17.999], [7.041, 10.031, 22.037], [5.292, 3.665, 21.739], [7.041, 0.897, 23.511], [1.791, 2.192, 23.135], [0.04, 10.029, 22.035], [8.794, 3.661, 21.735], [7.044, 4.777, 22.016], [0.044, 0.896, 23.511], [3.538, 8.581, 23.555], [8.842, 1.236, 19.424], [3.541, 0.895, 23.51], [5.218, -0.09, 18.132], [5.533, 2.94, 18.204], [4.985, 5.468, 17.721], [1.781, 4.8, 18.093], [5.291, 8.919, 21.747], [7.044, 3.34, 23.549], [5.291, 0.946, 21.552], [5.289, 7.437, 23.125], [8.762, 8.111, 17.859], [6.962, 9.114, 18.005], [0.217, 2.379, 19.325], [3.54, 4.776, 22.018], [1.789, 8.915, 21.744], [7.031, 5.037, 19.783], [8.791, 0.942, 21.554], [0.092, 7.556, 19.521], [7.038, 6.142, 23.489], [6.582, 6.238, 15.506], [1.749, 1.107, 19.525], [-0.144, 5.082, 19.803], [0.895, 5.821, 15.594], [3.54, 3.338, 23.551], [0.084, 9.052, 18.051], [3.523, 9.168, 18.179], [5.232, 6.496, 19.487], [0.433, 9.25, 16.011], [6.725, 7.485, 12.139], [1.975, 7.563, 15.507], [3.773, 9.088, 16.112], [8.038, 5.4, 15.92], [5.223, 5.325, 14.37], [7.56, 2.423, 13.186], [8.678, 4.403, 14.725], [8.518, 2.93, 18.203], [4.898, 0.874, 15.303], [1.9, 7.748, 17.723], [1.827, -0.071, 17.925], [1.524, 3.995, 14.823], [3.515, 7.626, 19.627], [7.471, 10.151, 13.166], [7.032, 3.518, 18.902], [5.177, 6.744, 16.472], [4.455, 2.513, 15.057], [6.459, 9.324, 16.081], [6.257, 9.096, 12.572]]}, "notes_on_the_results": {"known_limit": "Where our DFT code holds a lanthanide's 4f shell in the core, it uses pslibrary's PAW files with an added f projector. That projector was set by agreement with VASP, so a repeat in VASP isn't wholly independent. "}, "run_times": ["melt and quench of 2 cells with the learned potential PET-MAD, 64 runs (164 atoms): 3,241 to 6,886 s each on 4 vCPUs (AMD EPYC, Intel Xeon).", "r²SCAN relaxation in our DFT code, 128 runs (164 atoms): 120 to 968 s each on 16 vCPUs (AMD EPYC, Intel Xeon).", "HSE06 single point in our DFT code, 4 runs (164 atoms): 566 to 756 s each on 16 vCPUs (AMD EPYC, Intel Xeon)."]}